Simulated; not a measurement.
{"formula": "LiPb2MnO6", "space_group": "R3", "property": "band gap", "method": {"name": "HSE06, without phonons or spin–orbit coupling", "program": "dft", "known_error": "In our tests HSE06 left no gap in two magnets that are measured to have one of about 1 eV or more."}, "notes": ["The calculation keeps the crystal's symmetry, so it could miss a gap that needs orbitals or charges to order, or atoms to pair.", "The remaining notes are on the crystal's structure and ground state.", "Without a U, r²SCAN can turn an insulating oxide or halide with moments into a metal.", "r²SCAN can give a metal moments that are too large, or that the real one lacks, and can choose the wrong order."], "values": {"band_gap_eV": 0.0}, "structure": {"cell": {"a": 5.366, "c": 14.303}, "sites": [["Li", "3a", 0, 0, 0], ["Pb", "3a", 0, 0, 0.2272], ["Pb", "3a", 0, 0, 0.7415], ["Mn", "3a", 0, 0, 0.5257], ["O", "9b", 0.0251, 0.2948, 0.6104], ["O", "9b", 0.0823, 0.7357, 0.1224]], "relaxed_in": "r²SCAN", "starting_structure": "a calculated one from the Alexandria database"}, "ground_state": {"method": "r²SCAN", "program": "dft", "energy_above_hull_meV_per_atom": 64, "band_gap_eV": 0.0, "band_gap_with_spin_orbit_eV": 0.0, "magnetic_order": "ferromagnetic"}, "notes_on_the_results": {"notes": ["It isn't counted as a half-metal in HSE06: the minority spin has a gap of 1.21 eV, but the Fermi level lies at or beyond its lower edge."]}, "run_times": {"this_property": ["HSE06 single point with band energies, 2 runs (10 atoms, 5×5×5 k-mesh, bands at 5 k-points, spin-polarised): 45 to 59 s each on 16 vCPUs (AMD EPYC).", "PBEsol+U single point, 6 runs (10 atoms, 25 k-points, spin-polarised): 5 to 10 s each on 4 vCPUs, summing to 46 s.", "PBEsol+U search for the lowest filling of the orbitals (10 atoms, 25 k-points, spin-polarised, light settings): 3 s on 4 vCPUs (AMD EPYC).", "Together these used 31 vCPU-minutes."]}}